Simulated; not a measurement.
{"title": "Diffusion of Bi through ZrC, by C vacancies", "series": ["Bi in conducting carbides, on a non-metal's site", "Guests in ZrC, on the C site"], "method": "Plane-wave PAW DFT in our DFT code, in a neutral periodic cell of the ideal crystal, of fixed size, at 0 K, with no zero-point energy or spin–orbit coupling. The learned potentials PET-MAD-S 1.6 and PET-OMat-S 1.0 proposed starting structures, and give none of the values. r²SCAN relaxed them with quicker settings: a 2×2×2 k-mesh, a smearing of 0.2 eV, coarser grids, larger cores for a host's late metals, and plane waves that fade out around 390 eV. r²SCAN's energies are single points at those structures, on a 5×5×5 mesh (interpolated from a coarser one) with that cutoff at 390 eV and a search for lower electronic and magnetic states, and are extrapolated from a smearing of 0.1 eV to none. PBEsol, RPBE and optB86b-vdW gave single points on the coarse mesh, with spin only where r²SCAN has moments and with those structures stretched to each one's own lattice, and take r²SCAN's correction for the mesh.", "search": "As the barrier was high, each potential led a search of its own. In the one that is kept, the potential found 10 forms and tried 128 paths between them. Over both, r²SCAN made 20 relaxations, screened the saddles that could matter by single points, and made 12 climbing-image elastic bands, from bent starts. No saddle's vibrations were calculated. The search allows one vacancy, within 6.0 Å of the guest, and at most one host atom on a wrong site, so it leaves out clusters of vacancies. This is diffusion through the perfect lattice, while in a real film grain boundaries are often much faster.", "definitions": "The migration barrier is the highest saddle of the lowest path found on which the guest can travel without end, over the defect's lowest form. The pair has to travel as a whole, so the vacancy must also get round the guest, or leave it and come back. A binding energy is positive where the two attract. The activation energies are the highest saddle over the lone guest on its site, with and without the cost of making the vacancy, and hold at low temperature while few guests are paired. But where a vacancy costs less than the binding energy, most guests on these sites are paired in equilibrium, so the one with equilibrium vacancies counts from the pair, and equals the migration barrier. Clusters aren't allowed for. A guest that prefers another sort of site has to pay that difference too. A removed host atom goes to a reservoir at either of two limits. Each is where the host meets that pure element (hexagonal close-packed Zr; diamond) or, if that comes first, where the other element's vacancies cost nothing. Each method has its own limits, which are named as in r²SCAN. These are outer bounds, which ignore antisites, the host's other compounds and any that the guest would form. A relaxation volume is by how much the defect would swell a free crystal, and directions are on the conventional cell's three axes.", "known_errors": "Against measurements, the main method's activation energies with equilibrium vacancies, taken at a pure element's chemical potential or midway between the two and not at these records' narrower limits, were 51% off on average (2.25 eV, and at worst 101% too high, for Mo in MoSi₂) for 10 cases in TiC, ZrC, NbC, NiAl, MoSi₂, TiSi₂, CoSi₂ and TiN, and 9 were too high. That misses our mark for the values. The other functionals erred alike. The cell's size and the search's limits explain a part. The rest, which wasn't tested, is probably that real samples are off stoichiometry, and diffuse by clusters of defects or along boundaries. So diffusion in a real film may be many decades faster. The barrier wasn't checked apart from the other terms. In tests, a final mesh 1.6 times as dense moved 9 barriers by 0.01 eV on average (0.4% of their size, and 0.03 eV at most), and 21 vacancies' formation energies by 0.03 eV on average (1.4% of their size, and 0.13 eV at most). Cells of twice the size moved 14 barriers by 0.09 eV on average (3.0% of their size, and 0.39 eV at most), and 12 vacancies' formation energies by 0.07 eV on average (2.3% of their size, and 0.29 eV at most). VASP in our DFT code's place moved 7 barriers by 0.01 eV on average (0.3% of their size, and 0.02 eV at most), and 4 vacancies' formation energies by 0.01 eV on average (0.3% of their size, and 0.02 eV at most). The search can miss a lower path or form. Of 53 routes that a test searched again, twice as hard and with other potentials, 4 ended with a saddle or a resting form over 0.1 eV lower, and 2 with one that much higher, by up to 23% of the barrier. Binding energies are less sure in proportion. The denser mesh moved 7 of them by 0.03 eV on average (9% of their size, and 0.06 eV at most), and the larger cells moved 10 by 0.04 eV (10%, and 0.14 eV at most).", "host": {"name": "ZrC", "structure": "rock salt", "space_group": "Fm-3m (225)", "r²SCAN lattice constants, Å": [4.712, 4.712, 4.712], "r²SCAN bulk modulus, GPa": 230, "supercell": "128 sites, at least 13.33 Å from their images", "formation energy, eV per atom": {"r²SCAN": -1.06, "PBEsol": -0.93, "RPBE": -0.92, "optB86b-vdW": -0.99}, "r²SCAN mean Bader charges, e": {"Zr": 2.0, "C": -2.0}, "r²SCAN chemical potentials, in eV from the pure elements'": {"Zr-rich (where C vacancies cost nothing)": {"Zr": -0.98, "C": -1.14}, "C-rich": {"Zr": -2.13, "C": 0.0}}}, "values": {"migration barrier, eV": {"r²SCAN": 3.65, "PBEsol": 3.57, "RPBE": 3.31, "optB86b-vdW": 3.63}, "vacancy's formation energy, eV": {"against pure C": {"r²SCAN": 1.14, "PBEsol": 0.97, "RPBE": 0.88, "optB86b-vdW": 1.19}, "Zr-rich (where C vacancies cost nothing)": {"r²SCAN": 0.0, "PBEsol": 0.0, "RPBE": 0.0, "optB86b-vdW": 0.0}, "C-rich": {"r²SCAN": 1.14, "PBEsol": 0.97, "RPBE": 0.88, "optB86b-vdW": 1.19}}, "activation energy with equilibrium vacancies, eV": {"Zr-rich (where C vacancies cost nothing)": {"r²SCAN": 3.65, "PBEsol": 3.57, "RPBE": 3.31, "optB86b-vdW": 3.63}, "C-rich": {"r²SCAN": 4.56, "PBEsol": 4.31, "RPBE": 3.96, "optB86b-vdW": 4.6}}, "binding energy of the lowest pair, eV": {"r²SCAN": 0.23, "PBEsol": 0.23, "RPBE": 0.22, "optB86b-vdW": 0.22}, "activation energy at a fixed concentration of vacancies, eV": {"r²SCAN": 3.42, "PBEsol": 3.35, "RPBE": 3.09, "optB86b-vdW": 3.41}, "r²SCAN binding energy of a pair 5.77 Å apart, partly with the quicker settings, eV": 0.08, "the path's highest hop that moves the guest": {"in which": "the guest moves 3.13 Å", "its top over the lowest pair, eV": {"r²SCAN": 2.77, "PBEsol": 2.68, "RPBE": 2.49, "optB86b-vdW": 2.71}}, "directions": "That barrier is for travel in all three dimensions.", "agreement": "r²SCAN, PBEsol, RPBE and optB86b-vdW put the migration barrier from 3.31 to 3.65 eV, a spread of 9% of r²SCAN's value."}, "rates": {"about": "Each is log₁₀ of a rate in s⁻¹, as ν exp(−E/kT) with that functional's energy. ν is 11 THz, the frequency in a sine-shaped well of the limiting hop's r²SCAN height, length and mass. That leaves out the entropy and the number of equivalent hops, which can add two or more decades, and an error of 0.1 eV is 0.75 decades at 400 °C.", "one pair's passages over the highest saddle": {"100 °C": {"r²SCAN": -36.3, "PBEsol": -35.2, "RPBE": -31.6, "optB86b-vdW": -36.0}, "400 °C": {"r²SCAN": -14.3, "PBEsol": -13.7, "RPBE": -11.7, "optB86b-vdW": -14.1}, "800 °C": {"r²SCAN": -4.1, "PBEsol": -3.7, "RPBE": -2.5, "optB86b-vdW": -4.0}}}, "the lowest form, in r²SCAN": {"form": "The guest is on a site of C, 0.1 Å from its centre. Empty site: C (3.2 Å from the guest).", "guest's nearest atoms' distances, Å": {"Zr": [2.61, 2.61, 2.63, 2.63, 2.67, 2.67], "C": [3.32, 3.32, 3.33, 3.33, 3.36, 3.36]}, "guest's moment, μB": 0.0, "relaxation volume, Å³": 25.4, "atoms around the guest (x y z from it, Å)": "Zr 0.00 2.60 -0.22; Zr 0.00 -0.22 2.60; Zr 2.63 -0.07 -0.07; Zr -2.63 -0.08 -0.08; Zr 0.00 -2.66 -0.07; Zr 0.00 -0.07 -2.66; C -2.38 -0.07 2.32; C -2.38 2.32 -0.07; C 2.38 2.32 -0.07; C 2.38 -0.07 2.32; C 0.00 2.33 -2.43; C 0.00 -2.43 2.33; C 2.38 -2.45 -0.07; C 2.38 -0.07 -2.45; C -2.39 -0.07 -2.45; C -2.39 -2.45 -0.07; C 0.00 -2.44 -2.44"}, "the highest saddle, in r²SCAN": {"on a hop in which": "an atom of C moves 3.37 Å", "that atom's nearest atoms' distances, Å": {"Zr": [2.12, 2.12, 2.62, 2.62], "Bi": [2.22], "C": [2.7]}, "guest's nearest atoms' distances, Å": {"C": [2.22], "Zr": [2.64, 2.64, 2.65, 2.65, 2.66, 2.68]}, "guest's Bader charge, e": -0.54, "guest's Bader volume, Å³": 21.8, "guest's moment, μB": 0.0, "relaxation volume, Å³": 32.7, "atoms around the guest (x y z from it, Å)": "C 1.07 1.63 1.07; Zr -2.64 -0.07 -0.01; Zr -0.01 -0.07 -2.64; Zr 2.64 -0.21 0.07; Zr 0.07 -0.21 2.64; Zr -0.25 2.63 -0.25; Zr 0.01 -2.68 0.01; C 2.38 -0.06 -2.35; C -2.35 -0.06 2.38; C -2.43 2.30 -0.01; C -0.01 2.30 -2.43; C -2.38 -0.08 -2.38; C 0.00 -2.45 -2.36; C -2.36 -2.45 0.01; C 2.40 -2.43 0.01; C 0.01 -2.43 2.40"}, "path": {"about": "Energies here are r²SCAN's with the quicker settings, over form A, which is the lowest with the final ones. These hops can be repeated without end, and each round advances the guest by 1.67 Å along [1 1 0] on average.", "forms": {"A": {"energy, eV": 0.0, "form": "The guest is on a site of C, 0.1 Å from its centre. Empty site: C (3.2 Å from the guest)."}}, "hops": [{"from": "A", "to": "A", "in which": "an atom of C moves 3.37 Å", "top, eV": 3.63}, {"from": "A", "to": "A", "in which": "the guest moves 3.13 Å", "top, eV": 2.8}]}, "run_times": ["r²SCAN relaxation of the perfect supercell, in our DFT code (128 atoms): 56 s on 16 vCPUs (AMD EPYC).", "r²SCAN single points at the full cutoff, on the fine mesh with a search for lower electronic states, and on the coarse mesh, in our DFT code, 2 runs (127 to 128 atoms): 650 to 667 s each on 16 vCPUs (AMD EPYC).", "single points in PBEsol, RPBE, optB86b-vdW, in our DFT code, 2 runs (127 to 128 atoms): 83 to 88 s each on 8 vCPUs (AMD EPYC).", "relaxations of a reference crystal or molecule in each functional, in our DFT code, 8 runs (2 to 8 atoms): 4 to 50 s each on 8 vCPUs (AMD EPYC, Intel Xeon 6975P-C).", "a search for forms and paths with the learned potential PET-OMat-S 1.0, which only proposes structures (127 atoms): 1,099 s on 8 vCPUs (AMD EPYC).", "a stretch of the search for the lowest path, which is many r²SCAN relaxations and elastic bands, in our DFT code, 2 runs (127 atoms): 86 to 132 s each on one H100.", "a search for forms and paths with the learned potential PET-MAD-S 1.6, which only proposes structures (127 atoms): 2,749 s on 8 vCPUs (Intel Xeon).", "r²SCAN single points at the full cutoff, on the fine mesh with a search for lower electronic states, and on the coarse mesh, in our DFT code, 5 runs (127 to 128 atoms): 26 to 37 s each on one H100.", "single points in PBEsol, RPBE, optB86b-vdW, in our DFT code, 2 runs (127 to 128 atoms): 10 to 27 s each on one H100.", "a search for single sites' forms with the learned potential PET-OMat-S 1.0, which only proposes structures, 2 runs (127 to 128 atoms): 42 to 507 s each on 4 vCPUs (AMD EPYC, Intel Xeon).", "r²SCAN relaxations of one site, in our DFT code, 2 runs (127 to 128 atoms): 49 to 78 s each on 8 vCPUs (AMD EPYC, AMD EPYC 9755)."]}